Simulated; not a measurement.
{"material": "amorphous SiO₂/largely crystalline HfO₂ with an oxide layer of 50% Cs and 50% Te", "family": "dipole layers between amorphous silica and largely crystalline hafnia", "design": {"dopant": "Te", "codopant": "Cs", "share": 50}, "added_cations_1e14_per_cm2": {"Cs": 3.63, "Te": 3.63}, "method": "Learned potentials made this structure. NEP89 quenched the two films, and PET-MAD relaxed them, and then, with every mass set to 25 u, melted the middle of the stack at 5000 K, held it at 3200 K for 4.5 ps, cooled it to 1400 K in 9 ps and then to 100 K, and relaxed it. r²SCAN at 500 eV (PAW, Γ point, dipole correction) then relaxed it for up to 12 steps, towards 0.12 eV/Å. Atoms tagged 0 stayed where the potentials put them, and those tagged 2 moved as one body. The undoped stacks' and crystalline oxides' values were calculated beforehand in the DFT code, with the same PAW files. A threshold shift is the vacuum step of a blank, which is the same stack with a layer of HfO₂, less this stack's.", "check_against_measurements": "This method missed its check: for six elements, differences between mean shifts were 0.32 V off, where 0.25 was allowed and predicting no change gives 0.44. That supports a large change's direction, and not its size. The other quantities are unchecked. No measured shift was compared for Cs. No measured shift was compared for Te.", "limits": "There is no silicon channel, gate metal or fixed charge, and the layer was put at the interface by hand. The potentials have no explicit long-range electrostatics. PET-MAD's energies favour large dipoles more than r²SCAN's do, so it probably exaggerates differences between layers. The slab's free faces can set its gap. The melt's height is fixed by an assumed volume for each oxide, which the added thickness mostly repeats.", "note": "This is one small glass. Its step scatters from glass to glass by 0.6 to 1.2 V, depending on the layer, so only the mean of many is a prediction. A state's shares are as the DFT code divides it among the atoms, and another division would give other shares.", "zero_of_the_shifts": "The blank only adds HfO₂ to HfO₂, which should shift nothing, yet its vacuum step lies 0.26 ± 0.05 V from that of the stack with no layer, for an unknown cause. So the zero of these shifts is unsure by about that much, and those from the blank were mostly more negative than the measured ones.", "threshold_shift_of_all_cells_V": {"mean": -1.445, "standard_error": 0.093, "cells": 127, "mean_from_the_stack_with_no_layer": -1.183}, "r2SCAN": {"vacuum_step_hafnia_less_silica_eV": 0.663, "slab_gap_eV": 3.286, "highest_filled_state_shares": {"Si": 0.0, "O": 0.79, "Hf": 0.04, "Cs": 0.0, "Te": 0.17}, "lowest_empty_state_shares": {"Si": 0.24, "O": 0.65, "Hf": 0.0, "Cs": 0.09, "Te": 0.01}, "threshold_shift_V": -2.191, "largest_force_left_eV_per_angstrom": 0.111, "dopants": {"Cs": {"effective_coordination_number": 4.1, "oxygen_bond_angstrom": 2.966, "share_of_its_oxygens_on_Si": 0.5, "share_of_its_oxygens_on_Hf": 0.5}, "Te": {"effective_coordination_number": 3.1, "oxygen_bond_angstrom": 1.908, "share_of_its_oxygens_on_Si": 0.0, "share_of_its_oxygens_on_Hf": 0.92}}, "Si_O_Si_bridges": 47, "oxygens_on_one_Si": 2, "O_O_bonds": 0}, "structure_from_the_learned_potentials": {"cell_angstrom": [10.5, 10.5, 30.0], "elements": "Si O O O O O O O O O Si O Si O O Si Si Si O O O O Si O O O O O Si O O Si O O O Si Si O O O O O O O O Si O Si O O Si Si Si O Si Si Si Si O O Si O O Si O O O Si O O Si O O O Hf Hf Hf O O Hf Hf O O O O Hf O O O Hf O O Hf O O O Hf O O Hf Hf Hf O Hf O O O O Hf O Hf O O O Hf Hf O O O O Hf O Hf O Hf O O O O Hf O O O O O O O Hf O O O O Hf Hf O Cs Te O O O O Te O O Te O Cs Cs Te O Cs O", "tags": "101111111000101100001001001001001111110001001000101111111000110011000111211211111111222211121212121221211221222221112122212122121222112111211222111111111111111111", "positions_angstrom": [[6.856, 4.268, 11.238], [1.604, 3.578, 8.412], [9.041, 1.678, 9.294], [2.344, 2.897, 10.736], [7.786, 5.506, 11.692], [8.165, 9.741, 9.679], [7.056, 0.149, 12.04], [6.037, 4.604, 9.875], [5.602, 9.32, 10.272], [5.848, 6.997, 8.775], [1.526, 3.075, 6.879], [8.261, 9.441, 5.147], [9.239, 2.39, 10.7], [1.726, 1.472, 6.813], [9.871, 6.939, 11.75], [0.624, 7.877, 11.429], [8.939, 3.014, 5.794], [4.393, 4.19, 6.821], [9.164, 0.213, 7.271], [5.529, 4.785, 5.762], [4.107, 0.972, 10.419], [5.599, 0.946, 5.976], [9.341, 0.075, 5.653], [0.405, 9.33, 12.139], [7.541, 5.536, 7.332], [2.897, 3.779, 6.215], [3.939, 2.448, 12.739], [0.413, 10.182, 5.391], [8.28, 0.438, 8.591], [2.012, 7.234, 12.018], [4.138, 5.215, 8.053], [7.196, 8.347, 5.78], [10.276, 3.61, 10.432], [7.472, 8.066, 11.554], [0.887, 0.178, 9.91], [0.652, 0.314, 11.52], [1.533, 9.346, 9.22], [5.793, 4.142, 12.419], [1.435, 9.415, 7.631], [3.192, 10.084, 5.743], [8.231, 4.339, 5.09], [9.973, 1.387, 11.773], [5.116, 2.912, 7.516], [6.744, 0.899, 8.306], [8.456, 6.739, 9.468], [7.1, 5.345, 5.772], [7.702, 2.66, 6.817], [7.386, 6.855, 8.276], [3.032, 9.188, 9.824], [7.171, 6.848, 5.092], [1.295, 3.822, 9.951], [4.996, 5.74, 9.313], [3.17, 1.765, 11.485], [7.823, 2.985, 11.199], [4.382, 10.072, 9.58], [8.405, 6.852, 11.071], [7.094, 9.566, 10.941], [1.708, 10.411, 6.375], [7.702, 8.119, 7.309], [9.097, 1.572, 5.002], [4.384, 3.968, 13.206], [4.722, 4.315, 14.71], [4.488, 10.1, 7.972], [6.295, 1.896, 7.114], [0.732, 8.077, 9.825], [2.081, 0.76, 12.173], [5.653, 8.899, 5.797], [4.717, 10.113, 6.363], [10.487, 3.394, 6.304], [1.67, 5.319, 10.401], [2.771, 5.922, 11.399], [4.087, 6.287, 10.537], [4.688, 5.933, 24.998], [9.3, 4.328, 19.411], [5.462, 3.816, 16.646], [6.127, 9.436, 23.471], [2.512, 4.155, 20.883], [4.008, 2.336, 16.095], [1.32, 9.393, 21.339], [8.037, 0.842, 20.939], [5.348, 9.354, 19.29], [9.535, 6.785, 18.022], [6.461, 2.434, 21.333], [3.906, 5.43, 20.535], [2.246, 5.935, 24.947], [0.876, 2.435, 23.466], [9.939, 9.435, 24.998], [5.012, 0.686, 23.18], [1.133, 2.468, 21.334], [7.688, 0.593, 17.667], [6.181, 9.144, 21.208], [10.261, 7.685, 23.183], [0.063, 5.926, 19.608], [5.013, 7.684, 23.184], [7.082, 7.601, 19.089], [10.262, 4.186, 23.182], [7.849, 7.844, 21.002], [2.246, 2.435, 24.939], [1.205, 5.828, 21.367], [8.793, 4.184, 24.575], [6.13, 2.435, 23.476], [7.934, 4.338, 20.909], [9.939, 5.934, 24.998], [5.368, 5.773, 19.248], [6.389, 2.208, 17.532], [5.012, 4.184, 23.184], [2.288, 0.683, 22.984], [5.667, 5.737, 17.181], [0.878, 5.936, 23.472], [2.246, 9.439, 24.944], [3.54, 4.182, 24.572], [7.497, 2.438, 24.954], [7.54, 4.18, 22.991], [8.981, 1.193, 19.046], [2.315, 0.785, 20.755], [10.416, 2.597, 19.451], [7.54, 0.69, 22.991], [3.57, 9.687, 20.331], [7.539, 7.685, 22.99], [4.687, 9.434, 24.995], [3.54, 0.683, 24.569], [9.075, 2.541, 21.151], [6.127, 5.934, 23.474], [3.25, 5.012, 12.64], [3.541, 7.683, 24.573], [7.497, 9.438, 24.944], [9.076, 6.224, 20.971], [2.29, 4.186, 22.985], [3.682, 2.36, 20.659], [8.792, 7.684, 24.574], [9.941, 2.433, 24.995], [10.261, 0.684, 23.18], [7.546, 3.972, 15.829], [6.413, 9.499, 17.464], [4.688, 2.432, 24.998], [6.577, 0.614, 19.533], [6.491, 5.998, 21.241], [5.408, 2.415, 19.492], [7.497, 5.936, 24.946], [6.642, 4.123, 19.434], [1.324, 4.282, 19.27], [2.29, 7.684, 22.989], [0.877, 9.435, 23.47], [8.793, 0.684, 24.574], [4.279, 0.693, 18.462], [6.792, 6.493, 14.383], [9.213, 3.055, 15.751], [10.224, 3.048, 17.298], [8.858, 9.516, 20.952], [4.423, 7.612, 19.016], [9.014, 9.422, 17.504], [2.562, 7.954, 20.727], [1.331, 1.144, 19.14], [8.55, 1.294, 15.916], [3.089, 0.934, 16.94], [1.386, 7.553, 19.267], [3.955, 9.108, 13.159], [6.191, 1.131, 14.351], [8.065, 7.831, 17.406], [3.609, 10.006, 15.863], [2.622, 7.158, 16.725], [4.414, 3.879, 18.402]]}, "structure_after_r2SCAN": {"cell_angstrom": [10.5, 10.5, 30.0], "elements": "Si O O O O O O O O O Si O Si O O Si Si Si O O O O Si O O O O O Si O O Si O O O Si Si O O O O O O O O Si O Si O O Si Si Si O Si Si Si Si O O Si O O Si O O O Si O O Si O O O Hf Hf Hf O O Hf Hf O O O O Hf O O O Hf O O Hf O O O Hf O O Hf Hf Hf O Hf O O O O Hf O Hf O O O Hf Hf O O O O Hf O Hf O Hf O O O O Hf O O O O O O O Hf O O O O Hf Hf O Cs Te O O O O Te O O Te O Cs Cs Te O Cs O", "tags": "101111111000101100001001001001001111110001001000101111111000110011000111211211111111222211121212121221211221222221112122212122121222112111211222111111111111111111", "positions_angstrom": [[6.809, 4.305, 11.322], [1.604, 3.578, 8.412], [9.001, 1.671, 9.329], [2.331, 2.801, 10.718], [7.597, 5.64, 11.79], [8.19, 9.652, 9.553], [7.269, 0.41, 11.723], [6.001, 4.598, 9.932], [5.646, 9.319, 10.283], [5.848, 6.997, 8.775], [1.526, 3.075, 6.879], [8.261, 9.441, 5.147], [9.219, 2.377, 10.74], [1.726, 1.472, 6.813], [9.862, 6.861, 11.731], [0.625, 7.799, 11.427], [8.939, 3.014, 5.794], [4.393, 4.19, 6.821], [9.164, 0.213, 7.271], [5.529, 4.785, 5.762], [4.099, 0.923, 10.398], [5.599, 0.946, 5.976], [9.341, 0.075, 5.653], [0.364, 9.262, 12.119], [7.541, 5.536, 7.332], [2.897, 3.779, 6.215], [3.914, 2.334, 12.738], [0.413, 10.182, 5.391], [8.28, 0.438, 8.591], [2.002, 7.175, 12.072], [4.138, 5.215, 8.053], [7.196, 8.347, 5.78], [10.29, 3.563, 10.429], [7.576, 8.213, 11.607], [0.866, 0.11, 9.899], [0.625, 0.25, 11.504], [1.545, 9.288, 9.221], [5.781, 4.044, 12.515], [1.435, 9.415, 7.631], [3.192, 10.084, 5.743], [8.231, 4.339, 5.09], [9.987, 1.357, 11.78], [5.116, 2.912, 7.516], [6.744, 0.899, 8.306], [8.395, 6.723, 9.519], [7.1, 5.345, 5.772], [7.702, 2.66, 6.817], [7.386, 6.855, 8.276], [3.049, 9.128, 9.796], [7.171, 6.848, 5.092], [1.308, 3.775, 9.969], [4.988, 5.743, 9.334], [3.156, 1.676, 11.476], [7.882, 3.114, 11.253], [4.396, 10.022, 9.593], [8.355, 6.895, 11.13], [7.162, 9.631, 10.861], [1.708, 10.411, 6.375], [7.702, 8.119, 7.309], [9.097, 1.572, 5.002], [4.361, 3.822, 13.29], [4.627, 3.964, 14.836], [4.488, 10.1, 7.972], [6.295, 1.896, 7.114], [0.763, 8.002, 9.821], [2.062, 0.669, 12.155], [5.653, 8.899, 5.797], [4.717, 10.113, 6.363], [10.487, 3.394, 6.304], [1.712, 5.25, 10.459], [2.8, 5.873, 11.465], [4.076, 6.279, 10.558], [4.458, 5.547, 25.404], [9.059, 3.925, 19.828], [5.36, 3.316, 16.885], [5.897, 9.05, 23.878], [2.288, 3.757, 21.286], [4.101, 1.708, 16.213], [1.114, 9.01, 21.745], [7.788, 0.444, 21.339], [5.086, 8.994, 19.615], [9.437, 6.336, 18.331], [6.236, 2.052, 21.714], [3.699, 4.92, 20.702], [2.017, 5.549, 25.353], [0.647, 2.049, 23.872], [9.709, 9.048, 25.404], [4.782, 0.3, 23.586], [0.908, 2.073, 21.726], [7.498, 0.166, 18.044], [5.909, 8.725, 21.527], [10.031, 7.299, 23.59], [-0.164, 5.508, 20.03], [4.784, 7.298, 23.591], [6.969, 7.088, 19.424], [10.033, 3.8, 23.588], [7.579, 7.434, 21.403], [2.017, 2.049, 25.346], [1.022, 5.448, 21.758], [8.563, 3.797, 24.981], [5.9, 2.048, 23.882], [7.675, 3.942, 21.314], [9.709, 5.548, 25.404], [5.19, 5.39, 19.498], [6.342, 1.855, 17.888], [4.783, 3.797, 23.59], [2.058, 0.296, 23.39], [5.553, 5.255, 17.446], [0.648, 5.55, 23.878], [2.017, 9.052, 25.351], [3.311, 3.796, 24.978], [7.268, 2.051, 25.36], [7.311, 3.794, 23.397], [8.768, 0.76, 19.46], [2.093, 0.411, 21.155], [10.164, 2.192, 19.876], [7.31, 0.304, 23.397], [3.275, 9.298, 20.568], [7.31, 7.298, 23.396], [4.458, 9.048, 25.402], [3.311, 0.297, 24.976], [8.846, 2.135, 21.564], [5.897, 5.547, 23.88], [3.292, 4.943, 12.694], [3.312, 7.297, 24.98], [7.267, 9.052, 25.351], [8.854, 5.844, 21.367], [2.061, 3.8, 23.392], [3.465, 1.967, 21.001], [8.562, 7.298, 24.98], [9.711, 2.047, 25.401], [10.031, 0.298, 23.586], [7.429, 3.477, 15.979], [6.2, 9.11, 17.825], [4.458, 2.046, 25.404], [6.348, 0.224, 19.896], [6.258, 5.612, 21.625], [5.205, 2.033, 19.837], [7.268, 5.55, 25.353], [6.405, 3.742, 19.81], [1.084, 3.867, 19.677], [2.06, 7.298, 23.396], [0.648, 9.049, 23.876], [8.563, 0.298, 24.981], [4.104, 0.411, 18.784], [6.628, 6.129, 14.746], [9.08, 2.542, 16.077], [9.928, 2.634, 17.694], [8.589, 9.11, 21.392], [4.29, 7.217, 19.266], [8.829, 8.984, 17.948], [2.312, 7.581, 21.138], [1.134, 0.767, 19.52], [8.371, 0.801, 16.24], [2.846, 0.9, 17.42], [1.155, 7.164, 19.702], [3.253, 9.228, 14.076], [6.343, 0.98, 14.182], [7.953, 7.368, 17.791], [2.716, 9.736, 16.633], [2.269, 6.806, 17.16], [4.232, 3.344, 18.552]]}, "run_times": ["melt and quench of 2 cells with the learned potential PET-MAD, 64 runs (162 atoms): 2,031 to 5,428 s each on 4 vCPUs (AMD EPYC, Intel Xeon).", "r²SCAN relaxation, 127 runs (162 atoms): 138 to 1,164 s each on 16 vCPUs (AMD EPYC, Intel Xeon).", "HSE06 single point, 4 runs (162 atoms): 661 to 1,314 s each on 16 vCPUs (AMD EPYC, Intel Xeon)."]}